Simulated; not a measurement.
{"material": "amorphous C₆₄Si₂₂N₁₄ at 2.626 g/cm³", "nominal_atomic_percent": {"C": 64.0, "N": 14.0, "Si": 22.0}, "how_its_cells_were_made": "Learned potentials (NEPs) cooled 6 melts of about 100 atoms (starting temperature 4200 to 4500 K) at 9.9 to 38 K/ps, at the stated density. Of several coolings of each, the amorphous one of lowest energy was annealed by the learned potential PET-MAD. The amorphous ones were 3 from NEP89. VASP, in r²SCAN+rVV10 without spin, then relaxed each glass's atoms at 0 K. Springs hindered gas molecules from forming while it was hot. The density is an input. So fast a quench leaves far more dangling bonds than a real film has, and the composition may really crystallise or unmix.", "cell": "Number 3 of 3. One cell's values scatter about the glass's.", "atoms_in_the_cell": {"C": 64, "N": 14, "Si": 22}, "structure": {"method": "A learned potential's quench, last relaxed in r²SCAN+rVV10 by our DFT code.", "cubic_cell_side_angstrom": 10.003, "positions_angstrom": {"C": [[4.12, 2.35, 1.53], [7.68, 5.93, 3.39], [7.82, 1.44, 2.25], [9.62, 9.88, 2.75], [1.45, 4.79, 6.61], [7.74, 5.93, 8.64], [6.87, 6.94, 8.26], [5.28, 2.98, 9.35], [4.13, 7.75, 2.57], [4.82, 4.87, 5.55], [6.16, 3.26, 4.56], [7.3, 1.2, 3.59], [9.4, 3.76, 9.73], [8.67, 2.33, 0.13], [5.35, 3.79, 8.15], [6.99, 5.09, 2.34], [2.5, 5.98, 4.8], [8.79, 6.03, 6.4], [1.01, 1.55, 0.98], [3.99, 5.2, 6.64], [5.63, 6.6, 1.16], [9.53, 5.48, 5.19], [4.06, 5.39, 9.25], [6.84, 5.83, 1.09], [3.48, 6.36, 2.38], [4.45, 2.44, 2.86], [7.26, 2.66, 7.08], [7.08, 7.63, 7.06], [0.71, 3.3, 4.76], [3.86, 6.84, 9.19], [3.4, 5.75, 3.79], [0.97, 4.22, 7.87], [9.93, 3.12, 3.57], [4.23, 4.73, 0.45], [8.0, 7.9, 4.75], [7.48, 7.27, 3.58], [8.09, 4.0, 1.95], [4.56, 4.95, 4.1], [8.72, 5.18, 3.98], [5.17, 3.59, 3.45], [9.0, 4.07, 3.18], [9.66, 4.41, 8.33], [0.53, 4.45, 5.51], [8.64, 0.34, 1.59], [6.7, 8.29, 2.72], [4.4, 4.8, 7.99], [9.57, 1.07, 0.37], [2.67, 7.39, 9.45], [7.1, 2.25, 4.61], [8.0, 7.16, 6.1], [8.76, 5.44, 7.75], [6.17, 3.49, 7.03], [5.84, 3.95, 5.75], [7.97, 2.58, 1.49], [7.74, 2.1, 5.89], [5.5, 4.83, 2.75], [2.67, 2.63, 7.94], [2.62, 5.38, 6.16], [4.59, 5.55, 1.67], [5.46, 7.65, 2.25], [7.7, 5.49, 0.06], [4.52, 3.34, 0.46], [8.55, 4.54, 0.57], [1.81, 3.35, 8.66]], "N": [[1.64, 4.34, 1.64], [1.57, 6.75, 0.06], [6.1, 9.09, 0.0], [5.94, 1.74, 9.38], [5.27, 9.99, 7.47], [3.42, 2.06, 7.2], [8.68, 7.89, 0.3], [0.79, 6.99, 2.78], [0.77, 8.92, 8.82], [0.71, 8.5, 5.17], [0.33, 0.81, 7.14], [8.03, 0.25, 7.95], [3.44, 0.22, 9.51], [2.76, 9.38, 6.94]], "Si": [[6.7, 9.41, 6.79], [7.58, 8.88, 1.04], [0.32, 7.99, 0.18], [3.97, 0.56, 6.5], [7.5, 1.81, 8.68], [1.37, 9.86, 6.07], [5.15, 0.25, 9.2], [9.26, 9.27, 4.49], [8.87, 0.76, 6.25], [6.73, 9.54, 4.23], [1.79, 5.98, 1.66], [1.17, 3.34, 0.43], [0.93, 6.9, 4.49], [2.47, 9.04, 8.63], [1.81, 1.71, 4.68], [5.55, 7.5, 9.49], [3.97, 1.06, 4.14], [0.57, 1.51, 2.8], [0.97, 8.67, 2.25], [9.7, 0.18, 8.64], [3.15, 9.33, 2.82], [2.9, 0.89, 1.03]]}}, "density": {"method": "It's an input.", "g_per_cm3": 2.63}, "pressure": {"method": "The static pressure at that density, in r²SCAN+rVV10 by our DFT code.", "known_error": "It was within 1.5 GPa of VASP's in 19 films. It depends on the quench, and isn't a prediction of a deposited film's stress.", "gpa": 0.3}, "thermal_conductivity": {"method": "Calculated by the harmonic theory of Allen and Feldman, in r²SCAN+rVV10 without spin, by our plane-wave PAW DFT code. That relaxed the cell's atoms again at its volume, to 0.003 eV/Å, and found its force constants by perturbation theory, at 500 eV and the k-point (¼, ¼, ¼). They were interpolated to 4×4×4 wavevectors, with the long-ranged forces of the Born charges. A mode's diffusivity sums its couplings to the others by the heat flux, and we gave that sum's delta function a Gaussian's standard deviation of 2.2 meV, which is four spacings of the lower half of the modes. The modes have Bose–Einstein statistics, and the structure is frozen at every temperature. Anharmonicity, the long free paths of sound waves, any electrons' heat and a film's interfaces are left out.", "known_error": "It failed its check, and can read far too low. For 17 films of silicon nitride, silicon and carbon at room temperature, it gave a median 0.7 of the measured value, and 0.4 to 1.0 for eight in ten. It told them apart no better than one constant does. Hydrogenated silicon came out at a third of the measured value, and a bulk diamond-like carbon at under a tenth. Three carbon films read 0.8 to 1.5 at room temperature, and 0.4 to 0.9 at 100 K.", "cautions": ["Some of these results are doubtful; see the notes after them."], "at_300_k_w_per_m_k": 1.32, "along_x_y_and_z_at_300_k_w_per_m_k": [1.14, 1.11, 1.72], "by_temperature_w_per_m_k": {"100 K": 0.444, "150 K": 0.74, "200 K": 0.985, "250 K": 1.18, "300 K": 1.32, "400 K": 1.53, "500 K": 1.65, "600 K": 1.73}, "notes_on_the_results": {"cautions": ["In this cell, halving or doubling the Gaussian changes the value at 100 K by 20%."]}}, "dielectric_response": {"method": "Perturbation theory in r²SCAN+rVV10 by our DFT code, on a shifted 2×2×2 mesh, with the ions' part from the harmonic modes at Γ. One soft mode can dominate that part in a cell.", "known_error": "These weren't checked against measurements, and defect levels in a quenched cell's gap can inflate them. In 16 cells the electronic constant was a median 7% above that of a method in VASP, and the static one 11%.", "electronic_dielectric_constant": 10.4, "static_dielectric_constant": 13.9, "mean_born_charges_e": {"C": -0.3, "N": -2.86, "Si": 2.69}}, "notes_on_the_results": {"remarks": ["3 of the 6 melts ended with crystallites or stacked layers, and are left out."]}, "run_times": ["r²SCAN+rVV10 relaxation, perturbation theory with a field and Allen–Feldman sums in our DFT code (100 atoms): 536 s on 16 vCPUs (AMD EPYC)."]}